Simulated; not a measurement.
{"formula": "Ca4Bi2O9", "space_group": "P-3c1", "property": "phonon spectrum", "method": {"name": "harmonic phonons by finite displacements in r²SCAN", "program": "The DFT code for the forces and phonopy 4.13 for the interpolation, with our own scripts for the force constants and sums", "known_error": "In our tests of r²SCAN on insulators without moments, the highest optical frequency at Γ, without any longitudinal shift, was typically 1.3% from the measured one (91 crystals) and the entropy at 298 K 1.2% (62), with nine in ten within about 6 and 4%, but one soft polar mode was 30% too low."}, "notes": ["The force constants are from frozen waves at 4 distinct wavevectors, on a superlattice that is at least 11 Å across.", "The LO–TO splitting is from Born charges and ε∞ found by perturbation theory with r²SCAN.", "The optical frequencies at Γ are without the shift of the longitudinal modes.", "The sums over the modes are given whether or not the crystal survives to each temperature, and leave out anharmonicity and thermal expansion.", "An instability between the calculated wavevectors could be missed, as could a weak one to a uniform strain.", "The Debye temperature is that of a Debye spectrum with the same mean frequency, and can lie far from the usual one, which rests on the sound waves.", "The dispersion's lines are in the reciprocal axes of the conventional cell, and run from Γ up to the wave that doubles the primitive cell. A point with * is interpolated, which is least sure for the lowest branches, and can make a real mode imaginary. At ζ = 0 the longitudinal modes have their shift for that direction.", "The vibrations are calculated without spin–orbit coupling, which can shift them with such heavy atoms.", "The remaining notes are on the crystal's structure and ground state.", "The gap in r²SCAN is typically 20 to 30% too narrow, by our tests."], "values": {"has_imaginary_modes": false, "highest_frequency_cm-1": 611, "optical_frequencies_at_gamma_cm-1": [65, 65, 67, 67, 80, 103, 103, 132, 137, 156, 173, 173, 174, 174, 180, 184, 184, 185, 220, 220, 226, 226, 228, 231, 231, 232, 232, 233, 246, 246, 249, 249, 257, 257, 259, 259, 271, 272, 272, 272, 280, 280, 282, 292, 303, 304, 304, 312, 316, 316, 322, 346, 346, 353, 353, 355, 355, 362, 362, 376, 417, 417, 418, 418, 418, 420, 422, 473, 473, 474, 474, 486, 523, 523, 530, 530, 532, 532, 537, 537, 551, 569, 570, 572, 597, 600, 604], "highest_longitudinal_frequency_at_gamma_cm-1": 611, "frequencies_at_zone_boundary_cm-1": {"A": [33, 33, 33, 33, 54, 54, 92, 92, 92, 92, 131, 131, 165, 165, 178, 178, 178, 178, 178, 178, 208, 208, 223, 223, 223, 223, 234, 234, 234, 234, 244, 244, 244, 244, 259, 259, 259, 259, 272, 272, 276, 276, 276, 276, 281, 281, 305, 305, 310, 310, 310, 310, 324, 324, 349, 349, 349, 349, 360, 360, 360, 360, 418, 418, 418, 418, 418, 418, 426, 426, 473, 473, 473, 473, 526, 526, 526, 526, 535, 535, 535, 535, 551, 551, 570, 570, 599, 599, 604, 604], "M": [68, 71, 78, 83, 90, 90, 103, 104, 107, 112, 124, 124, 138, 140, 142, 142, 148, 160, 160, 175, 181, 184, 201, 202, 207, 211, 213, 218, 223, 223, 235, 241, 241, 246, 252, 254, 255, 256, 260, 265, 267, 269, 278, 285, 290, 297, 307, 310, 312, 313, 326, 329, 337, 338, 341, 343, 365, 366, 372, 375, 375, 382, 387, 388, 389, 398, 432, 433, 438, 438, 464, 467, 494, 496, 511, 515, 525, 526, 526, 529, 546, 549, 559, 560, 569, 569, 594, 595, 604, 608], "L": [69, 69, 80, 80, 91, 91, 104, 104, 109, 109, 124, 124, 138, 138, 144, 144, 153, 153, 168, 168, 185, 185, 199, 199, 205, 205, 219, 219, 226, 226, 235, 235, 244, 244, 251, 251, 256, 256, 261, 261, 273, 273, 276, 276, 298, 298, 305, 305, 313, 313, 330, 330, 337, 337, 340, 340, 367, 367, 371, 371, 380, 380, 387, 387, 394, 394, 432, 432, 438, 438, 465, 465, 494, 494, 513, 513, 526, 526, 527, 527, 548, 548, 560, 560, 569, 569, 594, 594, 606, 606]}, "dispersion_cm-1": {"(ζ, 0, 0)": {"ζ = 0": [0, 0, 0, 65, 65, 67, 67, 80, 103, 103, 132, 137, 156, 173, 173, 174, 176, 180, 184, 184, 185, 220, 220, 226, 226, 228, 231, 231, 232, 233, 233, 246, 246, 249, 250, 257, 259, 259, 270, 271, 272, 272, 272, 280, 281, 282, 292, 303, 304, 304, 312, 316, 322, 323, 346, 346, 353, 353, 355, 359, 362, 376, 382, 417, 418, 418, 418, 420, 422, 472, 473, 474, 474, 479, 486, 523, 526, 530, 532, 532, 537, 537, 551, 569, 570, 572, 597, 600, 604, 611], "ζ = 1/4*": [46, 49, 69, 69, 81, 85, 92, 96, 99, 100, 127, 140, 145, 151, 158, 164, 164, 165, 172, 179, 192, 198, 208, 210, 214, 220, 221, 224, 225, 229, 234, 238, 241, 242, 246, 248, 258, 260, 265, 267, 271, 275, 280, 288, 290, 298, 298, 301, 307, 312, 316, 318, 332, 332, 346, 347, 359, 361, 367, 367, 370, 379, 382, 382, 406, 407, 423, 425, 454, 461, 468, 470, 479, 485, 504, 507, 525, 527, 528, 531, 543, 546, 559, 563, 567, 570, 599, 600, 602, 609], "ζ = 1/2": [68, 71, 78, 83, 90, 90, 103, 104, 107, 112, 124, 124, 138, 140, 142, 142, 148, 160, 160, 175, 181, 184, 201, 202, 207, 211, 213, 218, 223, 223, 235, 241, 241, 246, 252, 254, 255, 256, 260, 265, 267, 269, 278, 285, 290, 297, 307, 310, 312, 313, 326, 329, 337, 338, 341, 343, 365, 366, 372, 375, 375, 382, 387, 388, 389, 398, 432, 433, 438, 438, 464, 467, 494, 496, 511, 515, 525, 526, 526, 529, 546, 549, 559, 560, 569, 569, 594, 595, 604, 608]}, "(ζ, ζ, 0)": {"ζ = 0": [0, 0, 0, 65, 65, 67, 67, 80, 103, 103, 132, 137, 156, 173, 173, 174, 176, 180, 184, 184, 185, 220, 220, 226, 226, 228, 231, 231, 232, 233, 233, 246, 246, 249, 250, 257, 259, 259, 270, 271, 272, 272, 272, 280, 281, 282, 292, 303, 304, 304, 312, 316, 322, 323, 346, 346, 353, 353, 355, 359, 362, 376, 382, 417, 418, 418, 418, 420, 422, 472, 473, 474, 474, 479, 486, 523, 526, 530, 532, 532, 537, 537, 551, 569, 570, 572, 597, 600, 604, 611], "ζ = 1/3*": [71, 72, 90, 90, 90, 90, 102, 102, 105, 105, 116, 120, 132, 132, 141, 141, 142, 150, 164, 172, 176, 176, 192, 192, 212, 219, 219, 222, 226, 226, 242, 242, 243, 245, 245, 250, 256, 256, 263, 263, 276, 276, 279, 284, 284, 288, 298, 312, 317, 319, 332, 332, 338, 339, 343, 343, 370, 370, 376, 378, 378, 379, 388, 388, 391, 391, 434, 439, 439, 439, 439, 440, 510, 510, 510, 510, 526, 526, 528, 528, 542, 547, 566, 571, 578, 578, 580, 580, 604, 608], "ζ = 1/2": [68, 71, 78, 83, 90, 90, 103, 104, 107, 112, 124, 124, 138, 140, 142, 142, 148, 160, 160, 175, 181, 184, 201, 202, 207, 211, 213, 218, 223, 223, 235, 241, 241, 246, 252, 254, 255, 256, 260, 265, 267, 269, 278, 285, 290, 297, 307, 310, 312, 313, 326, 329, 337, 338, 341, 343, 365, 366, 372, 375, 375, 382, 387, 388, 389, 398, 432, 433, 438, 438, 464, 467, 494, 496, 511, 515, 525, 526, 526, 529, 546, 549, 559, 560, 569, 569, 594, 595, 604, 608]}, "(0, 0, ζ)": {"ζ = 0": [0, 0, 0, 65, 65, 67, 67, 80, 103, 103, 132, 137, 156, 173, 173, 174, 174, 180, 184, 184, 185, 220, 220, 226, 226, 228, 231, 231, 232, 232, 246, 246, 249, 249, 257, 257, 259, 259, 271, 272, 272, 272, 280, 280, 282, 284, 292, 304, 304, 312, 316, 316, 322, 326, 346, 346, 353, 353, 355, 355, 362, 362, 417, 417, 418, 418, 418, 420, 422, 428, 473, 473, 474, 474, 523, 523, 530, 530, 532, 532, 537, 537, 550, 551, 569, 572, 597, 600, 603, 604], "ζ = 1/4*": [17, 17, 29, 50, 50, 73, 80, 80, 100, 100, 131, 134, 159, 170, 175, 175, 176, 179, 182, 182, 193, 221, 221, 222, 225, 225, 229, 229, 237, 237, 240, 240, 251, 251, 255, 255, 260, 260, 271, 272, 274, 274, 279, 279, 282, 282, 297, 306, 306, 310, 315, 315, 323, 326, 347, 347, 351, 351, 357, 357, 362, 362, 417, 417, 418, 418, 418, 419, 424, 427, 473, 473, 474, 474, 524, 524, 528, 528, 533, 533, 536, 536, 550, 551, 569, 571, 598, 600, 603, 604], "ζ = 1/2": [33, 33, 33, 33, 54, 54, 92, 92, 92, 92, 131, 131, 165, 165, 178, 178, 178, 178, 178, 178, 208, 208, 223, 223, 223, 223, 234, 234, 234, 234, 244, 244, 244, 244, 259, 259, 259, 259, 272, 272, 276, 276, 276, 276, 281, 281, 305, 305, 310, 310, 310, 310, 324, 324, 349, 349, 349, 349, 360, 360, 360, 360, 418, 418, 418, 418, 418, 418, 426, 426, 473, 473, 473, 473, 526, 526, 526, 526, 535, 535, 535, 535, 551, 551, 570, 570, 599, 599, 604, 604]}}, "density_of_states": {"bin_width_cm-1": 40, "percent_of_modes": [0, 4, 7, 7, 6, 11, 11, 9, 7, 10, 4, 4, 4, 8, 5, 2]}, "mean_frequency_cm-1": 313, "mean_frequency_by_element_cm-1": {"Ca": 229, "Bi": 150, "O": 387}, "debye_temperature_of_the_mean_frequency_K": 601, "widest_gap_cm-1": 0, "zero_point_energy_meV_per_atom": 58.3, "vibrational_free_energy_meV_per_atom": {"50 K": 58, "100 K": 57, "200 K": 47, "298 K": 29, "600 K": -63, "1000 K": -242}, "vibrational_entropy_J_per_K_mol_atoms": {"50 K": 1.3, "100 K": 5.0, "200 K": 13.6, "298 K": 21.0, "600 K": 36.5, "1000 K": 48.8}, "isochoric_heat_capacity_J_per_K_mol_atoms": {"50 K": 2.9, "100 K": 8.4, "200 K": 16.5, "298 K": 20.2, "600 K": 23.6, "1000 K": 24.4}, "isochoric_specific_heat_at_298_K_J_per_g_K": 0.42, "mean_on_site_force_constant_N_per_m": {"Ca": 140, "Bi": 444, "O": 159}, "rms_displacement_along_one_axis_at_298_K_Å": {"Ca": 0.08, "Bi": 0.065, "O": 0.087}, "rms_displacement_along_one_axis_at_0_K_Å": {"Ca": 0.046, "Bi": 0.028, "O": 0.058}, "rms_displacement_by_axis_at_298_K_Å": {"Ca": {"c": 0.083, "perpendicular to c": 0.078}, "Bi": {"c": 0.066, "perpendicular to c": 0.064}, "O": {"c": 0.09, "perpendicular to c": 0.085}}}, "structure": {"cell": {"a": 5.753, "c": 15.122}, "sites": [["Ca", "4d", "1/3", "2/3", 0.0227], ["Ca", "4d", "1/3", "2/3", 0.3075], ["Bi", "4c", 0, 0, 0.1451], ["O", "6f", 0.2689, 0, 0.25], ["O", "12g", 0.0387, 0.3432, 0.9125]], "relaxed_in": "r²SCAN", "starting_structure": "a calculated one from the Alexandria database"}, "ground_state": {"method": "r²SCAN", "program": "dft", "energy_above_hull_meV_per_atom": 7, "magnetic_order": "none"}, "notes_on_the_results": {"notes": ["The zone's boundary is listed only where a wave doubles the cell. The softest mode there has 59% of its kinetic energy on Bi, 22% on Ca and 20% on O, and moves the atoms mostly perpendicular to c.", "The spectrum has no gap wider than 6 cm⁻¹.", "The remaining notes are on the crystal's structure and ground state.", "The crystal lies 7 meV per atom above another structure of this formula, one built by analogy with a form of Ca₄Nb₂O₉, in space group P2_1/c."]}, "run_times": {"this_property": ["r²SCAN single point (30 atoms, 72 k-points): 31 s on 4 vCPUs (AMD EPYC).", "r²SCAN single point, 70 runs: from 24 s (30 atoms, 72 k-points) to 5.4 min (60 atoms, 36 k-points) on 16 vCPUs, summing to 73 min.", "r²SCAN DFPT permittivity and Born charges with their ground state (30 atoms, 50 k-points, further k-points of its own for the field's response): 52 s on 16 vCPUs (AMD EPYC).", "phonopy, phonon spectrum and thermal properties from given force constants (30 atoms): 9 s on 4 vCPUs (AMD EPYC).", "phonopy, phonon density of states from given force constants (30 atoms): 5 s on 4 vCPUs (AMD EPYC).", "phonopy, phonon dispersion from given force constants (30 atoms): 2 s on 4 vCPUs (AMD EPYC).", "Together these used 20 vCPU-hours."]}}